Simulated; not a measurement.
{"formula": "CsLa2CuTeSe3", "space_group": "Cmcm", "property": "orbital make-up of the electronic states", "method": {"name": "r²SCAN+rVV10, with Löwdin's projections of the states", "program": "our DFT code", "known_error": "In our tests on 61 crystals, our DFT code and VASP agreed within 0.05 eV on a centre and 1 point on a share nine times in ten, but another choice of orbitals often changes a share by 10 to 60% of itself, and typically moves a centre by 0.1 eV, or by 0.3 for an early metal's d and 0.7 for a metal's p."}, "notes": ["Our DFT code projects the states on free atoms' orbitals, made orthogonal by Löwdin's method, and our own script averages over energy, so counts and shares are approximate.", "A shell's centre is the mean energy of the middle 80% of its filled states, over all its element's atoms, and its marks are the means around their 10% and 90% points. Its count includes its share of the bonds, so a formally empty shell has one too.", "Energies are from the valence-band top, and states are counted down to −12 eV, or −17 for Cs 5p, La 5d, Te 5s, Te 5p and Se 4p. A shell may have gaps between its marks, so its centre is a mean and needn't be a level. Weight in a distant band can pull a mark far out, and the centre too.", "The shares of the highest filled and the lowest empty state are means over any states that are degenerate with them. Those within 0.3 eV can differ, since a flatter band nearby can outweigh that state.", "The rest of the states lies in shells that aren't named, such as most elements' outer s, or in no orbital, as between the atoms. Most metals' empty p shells aren't projected on, so their neighbours' counts and shares take in part of that weight.", "The empty d shell of Cs isn't projected on, so the other atoms' shares take in part of that weight.", "The d shell of La is wide enough to take in part of the neighbours' states, so its weight in the filled states can be too high.", "The f shell of La is empty in the free atom, so its count is mixed in from other states, and its weight in the filled states depends much on the projection.", "r²SCAN puts the empty f levels of La too low, so their share of the lowest empty states can be too high.", "These states are calculated without spin–orbit coupling, which would split Cs 5p, Se 4p and Te 5p.", "The remaining notes are on the crystal's structure and ground state.", "r²SCAN+rVV10 puts Cu's and Ag's filled d levels too high, so such a compound's gap is typically 0.6 to 1.1 eV too narrow, and can close."], "values": {"filled_shells": {"Cs 5p": {"electrons_per_atom": 6.0, "centre_eV": -8.13, "lower_mark_eV": -8.3, "upper_mark_eV": -7.9}, "La 5d": {"electrons_per_atom": 1.9, "centre_eV": null, "lower_mark_eV": null, "upper_mark_eV": -1.0}, "La 4f": {"electrons_per_atom": 0.2, "centre_eV": -1.31, "lower_mark_eV": -2.9, "upper_mark_eV": -0.3}, "Cu 3d": {"electrons_per_atom": 9.8, "centre_eV": -1.45, "lower_mark_eV": -2.8, "upper_mark_eV": -0.4}, "Te 5s": {"electrons_per_atom": 1.7, "centre_eV": -10.15, "lower_mark_eV": -10.2, "upper_mark_eV": -10.0}, "Te 5p": {"electrons_per_atom": 4.7, "centre_eV": -1.68, "lower_mark_eV": -2.8, "upper_mark_eV": -0.9}, "Se 4p": {"electrons_per_atom": 4.8, "centre_eV": -2.33, "lower_mark_eV": -3.8, "upper_mark_eV": -0.6}}, "shares_within_0.3_eV_of_the_valence_band_top_percent": {"Se 4p": 45, "Cu 3d": 44, "La 4f": 4, "La 5d": 3, "Te 5p": 2, "the rest": 3}, "shares_within_0.3_eV_of_the_conduction_band_bottom_percent": {"La 5d": 71, "La 4f": 10, "Se 4p": 8, "Te 5p": 1, "Cu 3d": 1, "the rest": 9}, "shares_of_the_highest_filled_state_percent": {"Se 4p": 49, "Cu 3d": 39, "Te 5p": 4, "La 4f": 4, "La 5d": 1, "the rest": 3}, "shares_of_the_lowest_empty_state_percent": {"La 5d": 73, "Se 4p": 8, "La 4f": 5, "Cu 3d": 2, "Te 5s": 1, "the rest": 11}}, "structure": {"cell": {"a": 4.4, "b": 15.438, "c": 14.856}, "sites": [["Cs", "4c", 0, 0.0992, 0.25], ["La", "8f", 0, 0.3569, 0.0639], ["Cu", "4c", 0, 0.8308, 0.25], ["Te", "4a", 0, 0, 0], ["Se", "4c", 0, 0.4147, 0.25], ["Se", "8f", 0, 0.2622, 0.6147]], "relaxed_in": "r²SCAN+rVV10", "starting_structure": "a calculated one from the Open Quantum Materials Database"}, "ground_state": {"method": "r²SCAN+rVV10", "program": "our DFT code", "energy_above_hull_meV_per_atom": 8, "magnetic_order": "none"}, "notes_on_the_results": {"notes": ["Part of La 5d lies far down, among the s bands, which pull its lower mark down to −10.5 eV, and can pull its centre too, which comes out at −2.99 eV, so neither is given as a value.", "The highest energy at which Cs 5p holds most of the states is −7.92 eV, and the next band begins 3.45 eV above that."]}, "run_times": {"this_property": ["Our DFT code, r²SCAN+rVV10 single point with density of states (16 atoms, 108 k-points, 676-point k-mesh for the density of states): 2.0 min on 16 vCPUs (Intel Xeon)."]}}